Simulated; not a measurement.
{"formula": "CsO3", "space_group": "P2_1/c", "property": "orbital make-up of the electronic states", "method": {"name": "r²SCAN, with Löwdin's projections of the states", "program": "our DFT code", "known_error": "In our tests on 61 crystals, our DFT code and VASP agreed within 0.05 eV on a centre and 1 point on a share nine times in ten, but another choice of orbitals often changes a share by 10 to 60% of itself, and typically moves a centre by 0.1 eV, or by 0.3 for an early metal's d and 0.7 for a metal's p."}, "notes": ["Our DFT code projects the states on free atoms' orbitals, made orthogonal by Löwdin's method, and our own script averages over energy, so counts and shares are approximate.", "A shell's centre is the mean energy of the middle 80% of its filled states, over all its element's atoms, and its marks are the means around their 10% and 90% points. Its count includes its share of the bonds, so a formally empty shell has one too.", "What a shell has below the lowest energy that is counted, as in the 2s bands of N, O and F, is left out, so its count can be short.", "Energies are from the valence-band top, and states are counted down to −12 eV, or −17 for Cs 5p. A shell may have gaps between its marks, so its centre is a mean and needn't be a level. Weight in a distant band can pull a mark far out, and the centre too.", "The shares of the highest filled and the lowest empty state are means over any states that are degenerate with them. Those within 0.3 eV can differ, since a flatter band nearby can outweigh that state.", "The rest of the states lies in shells that aren't named, such as most elements' outer s, or in no orbital, as between the atoms. Most metals' empty p shells aren't projected on, so their neighbours' counts and shares take in part of that weight.", "The empty d shell of Cs isn't projected on, so the other atoms' shares take in part of that weight.", "These states are calculated without spin–orbit coupling, which would split Cs 5p.", "The remaining notes are on the crystal's structure and ground state.", "r²SCAN can choose the wrong magnetic order, or give one to a crystal that really has none."], "caution": "The crystal's structure or ground state is in some doubt; see the notes after the results.", "values": {"filled_shells": {"Cs 5p": {"electrons_per_atom": 6.0, "centre_eV": -7.01, "lower_mark_eV": -7.8, "upper_mark_eV": -6.3}, "O 2p": {"electrons_per_atom": 4.0, "centre_eV": -3.81, "lower_mark_eV": -7.8, "upper_mark_eV": -0.7}}, "shares_within_0.3_eV_of_the_valence_band_top_percent": {"O 2p": 98, "the rest": 2}, "shares_within_0.3_eV_of_the_conduction_band_bottom_percent": {"O 2p": 96, "the rest": 4}, "shares_of_the_highest_filled_state_percent": {"O 2p": 97, "the rest": 3}, "shares_of_the_lowest_empty_state_percent": {"O 2p": 96, "the rest": 4}}, "structure": {"cell": {"a": 6.687, "b": 6.301, "c": 9.037, "beta": 120.76}, "sites": [["Cs", "4e", 0.2394, 0.2422, 0.087], ["O", "4e", 0.0884, 0.5711, 0.7892], ["O", "4e", 0.258, 0.7158, 0.8713], ["O", "4e", 0.3198, 0.7458, 0.0372]], "relaxed_in": "r²SCAN", "starting_structure": "a calculated one from the Materials Project"}, "ground_state": {"method": "r²SCAN", "program": "our DFT code", "energy_above_hull_meV_per_atom": 52, "magnetic_order": "antiferromagnetic", "kind_of_order_is_decided_in_this_method": false}, "notes_on_the_results": {"notes": ["The highest energy at which Cs 5p holds most of the states is −6.50 eV, with no empty range between that and the next filled states.", "The remaining notes are on the crystal's structure and ground state.", "The magnetic order is undecided, since the lowest states are too close to rank with confidence.", "The gap depends on the order: in r²SCAN and on the same k-points, another state, with a net moment of 0.5 μB per formula unit, has a gap that is 0.08 eV narrower.", "Where a spin is spread over several atoms, as here, the gap in r²SCAN was typically about half of HSE06's in our tests."]}, "run_times": {"this_property": ["Our DFT code, r²SCAN single point with density of states (16 atoms, 4×4×4 k-mesh, 567-point k-mesh for the density of states, spin-polarised): 1.8 min on 16 vCPUs (AMD EPYC)."]}}